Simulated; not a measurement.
{"formula": "LaMo(PO4)2", "space_group": "P-3m1", "property": "lattice thermal conductivity", "of": {"temperature_K": 300}, "method": {"name": "harmonic phonons by finite displacements in r²SCAN+U", "program": "Our DFT code for the forces and phonopy 4.13 for the interpolation, with our own scripts for the force constants and sums", "known_error": "In our tests of r²SCAN, 11 of 136 crystals with a measured structure had an imaginary mode, and in 7 crystals whose lowest mode was at 20i to 73i cm⁻¹, VASP's lay within 9 cm⁻¹ of it."}, "notes": ["Its magnetic state has less symmetry than its space group, as has any distortion that comes with it, which can split modes, and where it makes two kinds of one named point, the softer is listed.", "The remaining notes are on the crystal's structure and ground state.", "A non-collinear magnetic order, of which none was calculated, may be lower.", "The gap in r²SCAN+U may be too narrow, but a U on Mo or W can also open a gap in a crystal that is really a metal.", "r²SCAN+U can choose the wrong magnetic order, or give one to a crystal that really has none."], "caution": "Some of these results are doubtful; see the notes after them.", "structure": {"cell": {"a": 5.149, "c": 7.054}, "sites": [["La", "1a", 0, 0, 0], ["Mo", "1b", 0, 0, 0.5], ["P", "2d", "1/3", "2/3", 0.2252], ["O", "2d", "1/3", "2/3", 0.0093], ["O", "6i", 0.1702, 0.8298, 0.2941]], "relaxed_in": "r²SCAN+U (U = 2.7 eV on Mo)", "starting_structure": "a calculated one from the Alexandria database"}, "values": {"conductivity_W_per_m_K": null}, "ground_state": {"method": "r²SCAN+U", "program": "our DFT code", "energy_above_hull_meV_per_atom": 49, "magnetic_order": "antiferromagnetic"}, "notes_on_the_results": {"notes": ["No conductivity was calculated, since the Boltzmann equation needs every phonon to be real.", "There are imaginary modes at 6 of the 6 wavevectors that were calculated. The lowest calculated mode is 67i cm⁻¹ at A. It has 66% of its kinetic energy on La and 33% on O, and moves the atoms mostly perpendicular to c. La moves furthest. So the crystal would distort at 0 K, unless zero-point motion prevents it. Heat can make such a structure stable, which harmonic phonons can't show."]}, "run_times": {"this_property": ["Our DFT code, r²SCAN+U single point, 101 runs (spin-polarised): from 10 s (24 atoms, 32 k-points) to 34 s (48 atoms, 16 k-points) on 16 vCPUs, summing to 35 min.", "Our DFT code, PBEsol+U single point (24 atoms, 36 k-points, spin-polarised): 10 s on 4 vCPUs (AMD EPYC).", "Our DFT code, PBEsol+U single point (24 atoms, 135 k-points, spin-polarised): 14 s on 16 vCPUs (AMD EPYC).", "Our DFT code, PBEsol+U relaxation (24 atoms, 36 k-points, spin-polarised, 6 steps): 12 s on 16 vCPUs (AMD EPYC).", "Our DFT code, PBEsol+U single point with band energies, 3 runs (24 atoms, 135 k-points, spin-polarised): from 16 s (bands at 30 k-points) to 27 s (bands at 91 k-points) on 16 vCPUs (AMD EPYC), summing to 63 s.", "Our DFT code, PBEsol+U DFPT permittivity and Born charges with their ground state (24 atoms, 36 k-points, further k-points of its own for the field's response, spin-polarised): 44 s on 16 vCPUs (AMD EPYC).", "phonopy, phonon spectrum and thermal properties from given force constants (12 atoms): 7 s on 4 vCPUs (AMD EPYC).", "phonopy, phonon density of states from given force constants (12 atoms): 5 s on 4 vCPUs (AMD EPYC).", "Together these used 10 vCPU-hours."]}}